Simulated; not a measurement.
{"formula": "Li2IrCuH6", "space_group": "P-3m1", "property": "Bader charges", "method": {"name": "r²SCAN, with Bader's analysis of the density", "program": "our DFT code", "known_error": "In our tests on over 100 crystals, our DFT code's and VASP's mean charges of an element differed by 0.01 e in the median, and by about 0.3 e at most, in perchlorates, where our DFT code's match a calculation with all the electrons."}, "notes": ["A Bader charge is not an oxidation state: in a salt it's usually smaller, and in an alloy it also counts how the atoms share the space.", "Our own script averages the atoms' charges, and gives any maximum of the density on a bond between two like atoms of a non-metal or metalloid to those atoms.", "The values leave out spin–orbit coupling.", "The remaining notes are on the crystal's structure and ground state.", "The gap in r²SCAN is typically 20 to 30% too narrow, by our tests.", "With spin–orbit coupling a gap in r²SCAN is usually too narrow, so it needn't be nearer the real one than the gap without."], "structure": {"cell": {"a": 4.747, "c": 4.967}, "sites": [["Li", "2d", "1/3", "2/3", 0.1105], ["Ir", "1a", 0, 0, 0], ["Cu", "1b", 0, 0, 0.5], ["H", "6i", 0.1608, 0.8392, 0.7934]], "relaxed_in": "r²SCAN", "starting_structure": "a calculated one from the Alexandria database"}, "values": {"mean_charges_e": {"Li": 0.9, "Ir": -0.21, "Cu": 0.41, "H": -0.33}, "mean_basin_volumes_Å3": {"Li": 3.9, "Ir": 20.4, "Cu": 18.9, "H": 8.3}}, "ground_state": {"method": "r²SCAN", "program": "our DFT code", "energy_above_hull_meV_per_atom": 39, "magnetic_order": "none"}, "run_times": {"this_property": ["Our DFT code, r²SCAN single point with Bader charges (10 atoms, 486 k-points): 31 s on 4 vCPUs (Intel Xeon)."]}}